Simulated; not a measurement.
{"property": "capture of carriers at a defect's level", "host": "wurtzite GaN", "formula": "GaN", "space_group": "P6_3mc", "defect": "Si on a site of Ga next to a vacancy of N", "symbol": "Si_Ga–v_N", "level": "(+1/0)", "series": ["Capture at the levels of Si_Ga–v_N in wurtzite GaN", "Capture at the (+1/0) level of Si_Ga in wurtzite GaN, alone and with a neighbouring defect", "Capture at the (+1/0) level of v_N in wurtzite GaN, alone and with a neighbouring defect"], "method": "Every value is calculated by DFT, and not measured, in our plane-wave PAW DFT code. Each is under its method's name: the screened hybrid HSE06; DD-r²SCAN, which is r²SCAN with a share of 1/ε∞ = 0.184 of unscreened exact exchange; the middle-range hybrid HISS; or plain r²SCAN, whose gap is too narrow. The cell has 156 sites, on r²SCAN's lattice, with one mean-value k-point and smooth cutoffs centred on 480 eV (HSE06 and HISS) and 510 eV (DD-r²SCAN and r²SCAN). Each charge's start came from a search of many sites, shapes and spins in r²SCAN and HSE06, on an earlier build. HSE06 relaxed those starts. To find two states that a downhill path joins, one charge's structure is then given the other charge and relaxed. Each method relaxed both states at those spins, and followed each along the line through the minima, with closed shells kept unpolarised. Lower electronic states were searched for at both minima's structures, and not at the other points. The points take a looser SCF tolerance than the default, which moved a test's energy by under 0.2 meV. Where the carrier leaves its orbital on the defect, the difference of the two curves is extended as a straight line. Levels have Kumagai and Oba's correction (Phys. Rev. B 89, 195205), and count from that method's own band edges. The ions beyond the cell are added, as a second vibration that a point charge displaces, to the relaxation energies, Huang–Rhys factors, light, barriers and cross-sections. Cross-sections follow Alkauskas, Yan and Van de Walle (Phys. Rev. B 90, 075202), on each method's anharmonic curves. All take HSE06's electron–phonon coupling with the bands within 26 meV of the edge, uncorrected for the cell's charge, and a point charge's Sommerfeld factor at HSE06's harmonic mean mass. That analysis is by our own code. There is no spin–orbit coupling, dispersion term, vibrational entropy or narrowing of the gap by vibrations.", "lab_check": {"result": "This kind missed most of the marks that were set before it was compared with measurements. Only its levels passed. The figures are HSE06's, mostly for Si, Ge and GaN, and no gate oxide or silicon nitride was checked.", "levels": "Passed in HSE06 and DD-r²SCAN, and missed in the other two. 55 of 57 were found, and missed by 0.13 eV on average (10% of the gap), and by up to 0.67. DD-r²SCAN's missed by 0.13, HISS's by 0.18 and r²SCAN's by 0.28. Differences within a host missed by 0.14 eV, which is 90% of their mean size, though those over 0.2 eV had the right sign in 93% of pairs. The only three in oxides (Ga₂O₃ and ZnO) were all about 0.4 eV too shallow (34 to 71% of their depth). HSE06's gaps of GaN and AlN are 8% too narrow, and the other hybrids' 5 to 16% too wide. Oxides' gaps may be further off.", "relaxation_energies": "Missed. 20 were too large by 0.17 eV on average (53% of the measured mean), as an offset and not a factor, and the other hybrids' were larger still. In GaN about 0.07 eV of that comes from how the measured ones are defined. Changes within a host were good to 28%, and those over 0.1 eV had the right sign in 96% of pairs. Ten phonon energies were 37% too low, largely as they leave out the ions beyond the cell.", "light": "Missed. All 16 energies were too low, by 0.45 eV on average (17%; DD-r²SCAN's missed by 12% and HISS's by 11%) and by up to 1.3 in ZnO, though changes over 0.2 eV within a host all had the right sign. Ten widths in GaN were within 11% on average, but their order was unreliable.", "cross_sections": "Missed badly. 30 of 44 got a value. The 16 that release under three times their relaxation energy were off by a median factor of 10, and by up to 10⁵. The other 14 were off by a median factor of about 6,000, and by up to 10¹⁰ or more, nearly all too low, as were all 7 at attractive centres.", "barriers": "Missed. The cross-sections' own had a value for only 11, which missed by 0.02 eV on average, or as much as their size. Of the 16 classical barriers on the curves, 8 were under 0.1 eV, and the rest were 0.12 to 2.3 eV. So a high barrier or a small cross-section here doesn't show that the real capture is slow."}, "known_error": "A random sample, of 69 levels of 25 defects, was repeated in HSE06 in a cell about twice as large, at one k-point. In gaps over 2 eV the levels moved by 0.3% of the gap on average, the relaxation energies by 1.5% of their mean and the barriers by 5% of theirs. In narrower gaps those were 1.3%, 7% and 27%, the last mostly in a few cases. Cross-sections typically moved under twofold, but at worst by over 10⁵ (in Ge). By the later, fuller set of those repeats, about one in nine distances between the minima, and one in seven Huang–Rhys factors, moved by 10% or more. Searching 26 crossings in all coordinates changed their barriers by about 20% of their mean, and lowered 5 by over 0.1 eV. In a small cell, VASP's HSE06 repeated 172 sums of the two relaxation energies to 0.3% of their mean in the wider gaps, and to 0.5% in the narrower. In one more it ended in another electronic state, and was 55% higher. A barrier that rests on an extended curve is rough. Searching 61 defects again, with three times the random moves, found a lower state at 7 of their 183 stable charges (4%).", "definitions": "Q is the mass-weighted distance along the straight line from the higher charge's minimum (x = 0) to the lower's (x = 1). A charge's relaxation energy is its energy at the other's structure above its own minimum. Its phonon energy is from the cell's curvature along Q about that minimum, and its Huang–Rhys factor counts the phonons in its relaxation. A barrier on the curves is the least classical energy at which the two states meet, with the carrier at its band's edge. Tunnelling or a crossing off the line can make a real activation energy far lower, and a repulsive centre's field adds to it. Marcus's is (released − λ)²/4λ, for the mean relaxation energy λ, where the two are within twofold. A capture is inverted if it releases more than the final charge's relaxation energy. Light's energies are vertical ones, between the level and that band's edge. They're given where they lie in the gap and both charges keep the carrier on the defect, and don't show that it glows. A width is at half height, for a Gaussian. It takes one vibration along the line for all those in the cell, and so is narrower than they would give wherever soft and stiff ones both take part. A cross-section is for direct capture by many phonons alone, into one final structure, and is the coefficient over √(3kT/m), with the density-of-states mass. It leaves out capture through excited or hydrogen-like states, other vibrations, Auger capture and light, so a real one can be far larger. The carrier is taken to be in its band, though many oxides trap holes by themselves. A host's atom between the sites, with an empty site beside it, has sometimes just swung aside by about 1 Å, with its bonds whole. A small v is a vacancy.", "notes_with_values_in_HSE06_unless_they_name_another_method": ["Some of these results are doubtful; see the notes after them."], "band_gap_eV": {"HSE06": 3.21, "DD-r²SCAN": 3.69, "HISS": 4.06, "r²SCAN": 2.36}, "level_above_valence_band_eV": {"HSE06": 2.81, "DD-r²SCAN": 3.15, "HISS": 3.36, "r²SCAN": 2.25}, "distance_between_the_minima_u½Å": {"HSE06": 4.57, "DD-r²SCAN": 4.64, "HISS": 4.7, "r²SCAN": 4.62}, "longest_move_of_an_atom_Å": {"HSE06": 0.3, "DD-r²SCAN": 0.31, "HISS": 0.31, "r²SCAN": 0.31}, "part_of_each_relaxation_energy_from_ions_beyond_the_cell_eV": 0.14, "states": [{"charge": 1, "net_spin_μB": 1, "structure_in_HSE06": "One Si lies on a 4-fold site of Ga, with 3 N at 1.78 Å. A 4-fold site of N is empty, 2.10 Å from the Si.", "relaxation_energy_eV": {"HSE06": 0.95, "DD-r²SCAN": 1.01, "HISS": 1.1, "r²SCAN": 0.9}, "phonon_energy_meV": {"HSE06": 20, "DD-r²SCAN": 20, "HISS": 21, "r²SCAN": 19}, "Huang_Rhys_factor": {"HSE06": 43.0, "DD-r²SCAN": 45.0, "HISS": 47.0, "r²SCAN": 42.0}}, {"charge": 0, "net_spin_μB": 0, "structure_in_HSE06": "One Si lies on a 4-fold site of Ga, with 3 N at 1.78 to 1.84 Å. A 4-fold site of N is empty, 1.98 Å from the Si.", "relaxation_energy_eV": {"HSE06": 0.78, "DD-r²SCAN": 0.82, "HISS": 0.86, "r²SCAN": 0.77}, "phonon_energy_meV": {"HSE06": 23, "DD-r²SCAN": 23, "HISS": 24, "r²SCAN": 22}, "Huang_Rhys_factor": {"HSE06": 29.0, "DD-r²SCAN": 31.0, "HISS": 32.0, "r²SCAN": 29.0}}], "electron_capture": {"reaction": "Si_Ga–v_N(+1) + e⁻ → Si_Ga–v_N(0)", "centre": "attractive", "energy_released_eV": {"HSE06": 0.41, "DD-r²SCAN": 0.54, "HISS": 0.7, "r²SCAN": 0.11}, "barrier_on_the_curves_eV": {"HSE06": 0.08, "DD-r²SCAN": 0.05, "HISS": 0.02}, "Marcus's_barrier_eV": {"HSE06": 0.06, "DD-r²SCAN": 0.04, "HISS": 0.02, "r²SCAN": 0.16}, "absorbed_light_that_frees_the_carrier_eV": {"HSE06": 1.35, "DD-r²SCAN": 1.55, "HISS": 1.79, "r²SCAN": 1.01}, "doubts_on_the_cross_section": "An attractive centre often captures much faster through its hydrogen-like states.", "direct_multiphonon_cross_section_at_300_K_cm²": {"HSE06": 4.4e-17, "DD-r²SCAN": 2e-16, "HISS": 9.2e-16, "r²SCAN": 2.7e-19}, "its_range_among_the_hybrids_in_decades": 1.3, "in_HSE06": {"coupling_eV_per_u½Å": 0.0024, "coupling_taken_at": "Si_Ga–v_N(0)", "Sommerfeld_factor_at_300_K": 7.4, "coefficient_at_300_K_cm³_per_s": 1.1e-09, "cross_section_cm²": {"150 K": 1.6e-17, "450 K": 5.9e-17}, "its_activation_energy_near_300_K_eV": 0.03}}, "hole_capture": {"reaction": "Si_Ga–v_N(0) + h⁺ → Si_Ga–v_N(+1)", "centre": "neutral", "energy_released_eV": {"HSE06": 2.81, "DD-r²SCAN": 3.15, "HISS": 3.36, "r²SCAN": 2.25}, "Marcus's_barrier_eV": {"HSE06": 1.1, "DD-r²SCAN": 1.36, "HISS": 1.45, "r²SCAN": 0.6}, "emitted_light_eV": {"HSE06": 1.86, "DD-r²SCAN": 2.14, "HISS": 2.26, "r²SCAN": 1.35}, "its_width_at_0_K_eV": {"HSE06": 0.39, "DD-r²SCAN": 0.4, "HISS": 0.42, "r²SCAN": 0.38}, "direct_multiphonon_cross_section_at_300_K_cm²": {"HSE06": "under 1e-24", "DD-r²SCAN": "under 1e-24", "HISS": "under 1e-24", "r²SCAN": 6.6e-23}, "in_HSE06": {"coupling_eV_per_u½Å": 0.0021, "coupling_taken_at": "Si_Ga–v_N(+1)", "Sommerfeld_factor_at_300_K": 1.0}}, "agreement_between_methods": {"the_level_lies": {"in the gap's upper half": "HSE06, DD-r²SCAN, HISS and r²SCAN"}, "the_lower_barrier_on_the_curves_is": {"the electron's": "HSE06, DD-r²SCAN, HISS and r²SCAN"}, "the_electron's_capture_is": {"not inverted": "HSE06, DD-r²SCAN, HISS and r²SCAN"}, "the_hole's_capture_is": {"inverted": "HSE06, DD-r²SCAN, HISS and r²SCAN"}, "range_of_λ_among_the_hybrids_as_percent_of_its_mean": 13}, "atoms_in_HSE06": {"orbital_that_takes_the_carrier": "By Löwdin's projections at x = 0.5 and one k-point, which can make like atoms differ, it has 32% on Si1 (mostly p), 11% on Ga3 (mostly p), 11% on Ga1 (mostly p) and 5% on N2 (mostly p), and 4% on the half of the atoms that is furthest from the defect.", "bonds_and_near_distances_that_change_most_Å_from_+1_to_0": ["Ga2–Si1 3.289 → 2.780", "Ga3–Ga1 3.028 → 2.724", "Ga2–N6 1.948 → 2.080", "N5–Ga3 1.953 → 2.057", "N4–Ga1 1.953 → 2.054", "Ga4–N2 1.994 → 1.931", "N3–Si1 1.782 → 1.836", "Ga3–Si1 3.291 → 3.269", "Ga1–Si1 3.281 → 3.260"], "shortest_distances_between_a_vacancy's_neighbours_Å": ["Ga–Ga 3.03 → 2.72 (3.18 in the perfect crystal)", "Ga–Ga 3.02 → 3.01 (3.18 in the perfect crystal)", "Ga–Ga 3.03 → 3.02 (3.18 in the perfect crystal)", "Ga–Si 3.29 → 2.78 (3.18 in the perfect crystal)", "Ga–Si 3.28 → 3.26 (3.18 in the perfect crystal)", "Ga–Si 3.29 → 3.27 (3.18 in the perfect crystal)"], "columns": "atom | place at x = 0, in Å from the defect's middle | move to x = 1, in Å | moments at x = 0 and 1, in μB | Bader charges likewise", "nearest_atoms": ["Si1 | 0.00 0.00 -1.05 | 0.20 -0.12 0.13 | 0.38 0.00 | 2.22 2.00", "N1 | -1.48 -0.85 -1.58 | 0.08 0.01 0.09 | 0.05 0.00 | -1.93 -1.89", "N3 | 0.00 1.70 -1.57 | 0.03 -0.08 0.09 | 0.05 0.00 | -1.93 -1.89", "Ga1 | -1.51 -0.87 1.73 | -0.02 0.19 0.06 | 0.07 0.00 | 1.30 1.15", "Ga2 | 1.51 -0.87 1.74 | -0.05 0.03 -0.29 | 0.07 0.00 | 1.30 1.35", "Ga3 | 0.00 1.75 1.74 | -0.17 -0.08 0.05 | 0.07 0.00 | 1.31 1.14", "Ga4 | 1.58 -0.91 -3.56 | 0.03 -0.02 -0.05 | 0.01 0.00 | 1.69 1.69", "N4 | -1.56 -2.70 1.04 | 0.01 0.08 0.04 | 0.00 0.00 | -1.67 -1.66", "N5 | 1.56 2.71 1.05 | -0.06 -0.04 0.04 | 0.00 0.00 | -1.67 -1.66", "N6 | 1.59 -0.92 3.68 | -0.05 0.03 -0.16 | 0.03 0.00 | -1.67 -1.66"]}, "curves_in_HSE06": {"columns": "x | Q in u½Å | the cell's energy in eV above its own minimum, of Si_Ga–v_N(+1) | of Si_Ga–v_N(0). Brackets mark a point that the curve leaves out, as one charge's electrons are changing their state there or before it, and a dash one that wasn't obtained.", "points": ["-1.37 | -6.28 | 2.605 | (3.514)", "-1.03 | -4.72 | 1.409 | 2.274", "-0.71 | -3.22 | 0.620 | 1.439", "-0.42 | -1.93 | 0.206 | 0.978", "0.00 | 0.00 | 0.000 | 0.633", "0.25 | 1.14 | 0.052 | 0.462", "0.50 | 2.28 | 0.190 | 0.253", "0.75 | 3.43 | 0.427 | 0.074", "1.00 | 4.57 | 0.804 | 0.000", "1.36 | 6.20 | 1.648 | 0.192", "1.62 | 7.39 | 2.540 | 0.629", "1.89 | 8.64 | 3.765 | 1.433", "2.16 | 9.86 | (5.299) | 2.643"]}, "host_crystal": {"primitive_cell_Å": ["3.1839 0.0000 0.0000", "-1.5920 2.7574 0.0000", "0.0000 0.0000 5.1846"], "supercell_matrix": [[3, -1, 1], [-2, -3, 2], [1, -2, -2]], "nearest_image_Å": 12.6, "means_over_directions_in_r²SCAN": {"optical_permittivity": 5.43, "static_permittivity": 9.95, "mean_longitudinal_optical_phonon_meV": 91}, "masses_of_one_band_and_valley_in_HSE06": {"electron": {"density_of_states": 0.2, "harmonic_mean": 0.2}, "hole": {"density_of_states": 1.4, "harmonic_mean": 0.51}}}, "notes_on_the_results": {"notes_with_values_in_HSE06_unless_they_name_another_method": ["At the other charge's structure Si_Ga–v_N(0) has a lower electronic state than the one whose values are given: by 0.11 eV in r²SCAN (net spin 2 μB).", "In the search for starts this pair at +1 and 0 lay above its separated parts at every Fermi level, so there it isn't bound, and would last only while they can't move."]}, "run_times": ["HSE06 relaxation and search for lower electronic states in our DFT code, 3 runs (155 atoms): 19 to 28 s each on one H200.", "HSE06 in our DFT code: both charges' relaxations, the points of both curves, and the searches for lower electronic states (155 atoms): 198 s on one H200.", "HSE06 relaxation of the perfect supercell, and band edges in the primitive cell, in our DFT code (156 atoms): 19 s on one H200.", "HSE06 electron–phonon couplings with the band edges in our DFT code (155 atoms): 116 s on one H200.", "DD-r²SCAN in our DFT code: both charges' relaxations, the points of both curves, and the searches for lower electronic states (155 atoms): 225 s on one H200.", "DD-r²SCAN relaxation of the perfect supercell, and band edges in the primitive cell, in our DFT code (156 atoms): 17 s on one H200.", "HISS in our DFT code: both charges' relaxations, the points of both curves, and the searches for lower electronic states (155 atoms): 291 s on one H200.", "HISS relaxation of the perfect supercell, and band edges in the primitive cell, in our DFT code (156 atoms): 28 s on one H200.", "r²SCAN in our DFT code: both charges' relaxations, the points of both curves, and the searches for lower electronic states (155 atoms): 734 s on 32 vCPUs (AMD EPYC).", "r²SCAN relaxation of the perfect supercell, and band edges in the primitive cell, in our DFT code (156 atoms): 12 s on one H200."]}